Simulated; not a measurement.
{"formula": "CaNpO4", "space_group": "C2/m", "property": "magnetic ground state among collinear orders", "method": {"name": "r²SCAN+U (U = 1 eV on Np)", "program": "dft", "known_error": "Our tests don't give its error for the magnetic order of a compound of Np or Pu, and it can choose the wrong order, or give one to a crystal that really has none."}, "notes": ["The moments are spins alone, and a site's is that within a sphere whose radius is about 0.4 of its atom's shortest bond.", "A label such as O1 counts that element's sites, in the structure's order.", "The values with spin–orbit coupling rest on a further run, with no atom moved and the spins started along c. All the others leave it out. A small change in an actinide's spin doesn't show that the coupling matters little.", "The moments on neptunium are the spins alone, without the orbital moment, which opposes the spin and is usually as large or larger. The real moments on neptunium, and their order, may be quite different, or they may vanish.", "With spin–orbit coupling a gap in r²SCAN+U is usually too narrow, so it needn't be nearer the real one than the gap without."], "caution": "Some of these results are doubtful; see the notes after them.", "values": {"magnetic_order": "ferromagnetic", "kind_of_order_is_decided_in_this_method": false, "net_moment_μB_per_formula_unit": 1.0, "magnetisation_T": 0.15, "site_moments_μB": {"Np": 0.98, "O1": -0.06, "O2": -0.06}, "with_spin_orbit": {"sizes_of_spin_moments_μB": {"Np": 0.9}, "net_spin_moment_μB_per_formula_unit": 0.93}, "without_it_on_the_same_k_points": {"sizes_of_spin_moments_μB": {"Np": 0.98}, "net_spin_moment_μB_per_formula_unit": 1.0}, "list_of_orders_from_another_structure_or_filling": [{"order": "spins opposed in 2/3 of the Np–Np pairs at 3.87 Å and 1/3 at 6.24 Å", "energy_meV_per_magnetic_atom": -68}, {"order": "spins opposed in 2/3 of the Np–Np pairs at 3.87 Å and half at 6.24 Å", "energy_meV_per_magnetic_atom": -68}, {"order": "spins opposed in 2/3 of the Np–Np pairs at 3.87 Å and 2/3 at 6.24 Å", "energy_meV_per_magnetic_atom": -67}, {"order": "spins opposed in none of the Np–Np pairs at 3.87 Å and all at 6.24 Å", "energy_meV_per_magnetic_atom": -0.1}, {"order": "parallel spins", "energy_meV_per_magnetic_atom": 0}]}, "structure": {"cell": {"a": 6.411, "b": 4.12, "c": 6.229, "beta": 111.52}, "sites": [["Ca", "2a", 0, 0, 0], ["Np", "2d", 0, 0.5, 0.5], ["O", "4i", 0.145, 0, 0.4131], ["O", "4i", 0.3989, 0, 0.165]], "relaxed_in": "r²SCAN+U (U = 1 eV on Np)", "starting_structure": "a calculated one, made by putting other elements into a structure from the Materials Project or the Crystallography Open Database and relaxing it with the learned potential PET-OMat"}, "ground_state": {"method": "r²SCAN+U", "program": "dft", "energy_above_hull_meV_per_atom": 23}, "notes_on_the_results": {"notes": ["By their coarse meshes of k-points, the list's energies can be several meV off.", "The crystal's relaxation began in space group R-3m with 6 atoms in the primitive cell, and didn't keep that symmetry.", "The crystal lies 23 meV per atom above another structure of this formula, one from Alexandria in space group P2_1/c.", "The magnetic order is undecided, since an order that lay near or below parallel spins in rougher runs has no final run on this structure. The values are for the lowest that has one.", "This is the lowest state found from nine collinear starts. The list's distances and energies, per Np, are from rougher runs with fewer k-points, on the structure to which parallel spins first relaxed. With the two compared states relaxed and with the full k-points, the best other state lies 3.6 meV per Np higher. The list leaves out further states, from +3.1 up.", "Parallel spins gain 166 meV per Np by a distortion that changes the crystal's symmetry, to which an opposed order led. Much of that gain may come from another filling of the f orbitals, and not from the atoms' moves.", "Another order, which lay 68 meV per Np below parallel spins in the rougher runs, has no final run on this state's structure. So their lead may be smaller.", "The list is from before parallel spins gained 166 meV per Np, so its differences hold much of that gain, and aren't couplings of the spins.", "The electrons with a U may settle in several states, and this is the lowest that a search found in this cell. The orbitals with a U have less symmetry than the starting structure, and the atoms were free to follow. An order of f orbitals can distort a crystal far more here than it really does."]}}